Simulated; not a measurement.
{"formula": "Ca2Rh4ZnGa3", "space_group": "P-4m2", "property": "surface energy and work function", "of": {"face": "(0 0 1)", "terminations": ["Ga, with 2 Rh at 1.22 Å beneath it as cut", "Ca, with Rh at 1.31 Å beneath it as cut"]}, "method": {"name": "r²SCAN on a slab", "program": "dft", "known_error": "In our r²SCAN tests, work functions were 0.2 eV too low on average and up to 0.7 (37 faces of 16 crystals), and five elements' mean surface energies within 21% of measurement; compounds' are untested."}, "notes": ["The surface stress is rough: in our test on one face of a metal, it went from 0.8 to 1.9 N/m with the mesh and the thickness.", "The cut breaks 21.9 Ca–Ga (3.23 Å), 21.9 Ca–Rh (3.19 Å) and 5.5 Rh–Ga (2.45 Å) bonds per nm², for the two new faces together.", "The slab's two sides differ, so its energy and stress are their means, and any pair of numbers is in the order of the terminations.", "The slab is bare and stoichiometric. A learned potential (PET-OMat) chose its cut and starting positions, from which r²SCAN relaxed it, with its middle held. A reconstruction may have been missed, and no other thickness was tried."], "structure": {"cell": {"a": 4.272, "c": 9.841}, "sites": [["Ca", "2g", 0, 0.5, 0.2407], ["Rh", "1a", 0, 0, 0], ["Rh", "1b", 0.5, 0.5, 0], ["Rh", "2g", 0, 0.5, 0.6265], ["Zn", "1c", 0.5, 0.5, 0.5], ["Ga", "1d", 0, 0, 0.5], ["Ga", "2g", 0, 0.5, 0.8755]], "relaxed_in": "r²SCAN", "starting_structure": "a calculated one from the Alexandria database", "slab": {"atoms": 20, "thickness_A": 19.7, "surface_cell": {"a": 4.27, "b": 4.27, "gamma": 90.0}}}, "values": {"mean_surface_energy_J_per_m2": 1.36, "work_function_eV": [4.43, 2.8], "mean_tensile_surface_stress_averaged_over_directions_N_per_m": 0.9, "outer_atoms_move_out_from_slab_middle_A": [{"Ga": -0.15}, {"Ca": -0.27}]}, "ground_state": {"method": "r²SCAN", "program": "dft", "energy_above_hull_meV_per_atom": 28, "magnetic_order": "none"}, "notes_on_the_results": {"notes": ["Another cut of this face gives 1.41 J/m², as the mean of its two sides."]}, "run_times": {"this_property": ["The learned potential PET-OMat, first guess at the structure, which DFT may not use (10 atoms): 9 s on 4 vCPUs (AMD EPYC).", "The learned potential PET-OMat, screening and relaxations of candidate slabs, 3 runs (at most 112 atoms): from 39 s (1 face) to 7.3 min (13 faces) on 16 vCPUs (AMD EPYC), summing to 9.1 min.", "r²SCAN relaxation in a fixed cell, 5 runs (cell with vacuum): from 54 s (30 atoms, 36 k-points, 4 steps) to 2.6 min (60 atoms, 20 k-points, 5 steps) on 16 vCPUs, summing to 7.6 min.", "r²SCAN single point, 10 runs: from 19 s (10 atoms, 1,183 k-points) to 2.1 min (60 atoms, 42 k-points, cell with vacuum) on 16 vCPUs, summing to 9.1 min.", "Together these used 6.9 vCPU-hours.", "These runs were for 5 cuts of its faces together."]}}